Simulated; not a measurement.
{"step": "H in the O vacancy → the vacancy + H on a nearby anion, in a cell of charge +1", "site": "a vacancy of O", "place": "5.5 Å into the amorphous HfO₂ from interface 1, amorphous HfO₂ under amorphous SiO₂", "stack": "amorphous HfO₂ on amorphous SiO₂", "series": ["the reactions of one O vacancy (at O189, a vacancy of O) in a stack of amorphous HfO₂ on amorphous SiO₂, by the reagent", "the step H in the O vacancy → the vacancy + H on a nearby anion, in a cell of charge +1, at the O vacancy of amorphous HfO₂ in a stack of amorphous HfO₂ on amorphous SiO₂, by its depth at interface 1, amorphous HfO₂ under amorphous SiO₂", "H in the O vacancy → the vacancy + H on a nearby anion, in a cell of charge +1, at the vacancy that O189 leaves in a stack of amorphous HfO₂ on amorphous SiO₂, and in stacks of the same bonding, by the share of Zr among Hf and Zr"], "model": "The clean cell has 225 atoms and is 11.0 × 11.0 Å in the plane. It repeats 12 Å of amorphous HfO₂ and 12 Å of amorphous SiO₂, with no vacuum. The periodic stack has 12 Å of amorphous HfO₂ and 12 Å of amorphous SiO₂, with two abrupt interfaces and no hydrogen. Both glasses were melted and quenched together, with walls to keep their cations from mixing, on the learned potential NEP89, and then annealed on the learned potential PET-MAD, while a restraint kept the layers from polarising along the normal. This one was chosen from 12 that r²SCAN relaxed, by their energies, gaps, built-in fields and odd coordinations. r²SCAN aged it by keeping whichever of 441 local disturbances lowered it, and relaxed its atoms and its period at a fixed area. It is one model of many possible local structures.", "method": "Plane-wave PAW DFT in our DFT code, with waves that fade out about a cutoff of 510 eV and end at 561, the one k-point (¼, ¼, ¼) and 0.01 eV of Gaussian smearing. A model of springs sketched routes for this step, with its possible partners and the sides from which they meet. A learned potential followed those, and proposed 4 routes. The meta-GGA r²SCAN took a single point at each one's top, and relaxed the ends of the lowest 3, with all atoms free in a fixed lattice. It ran a climbing-image nudged elastic band of five inner images on 2 of them, and the one with about the lowest top is given, with a preference for the named bonds and for low ends. The screened hybrid HSE06 then relaxed that route's ends and band again. The values in the double range-separated hybrid HISS are single points on HSE06's structures. A charge's periodic images are removed by this study's own solution of Komsa and Pasquarello's model for layered dielectrics. A band edge is the bulk's in the same functional, lined up by the potential in its layer. Every functional's start, top and end were solved with a search for lower electronic states. This is one step at one site of one model, and another mechanism can be lower. The energies have no vibrations, tunnelling or temperature.", "known_errors": "Against 10 measured activation energies of H₂'s reaction with dangling bonds and of the H's loss, with zero-point terms, HSE06 was 0.35 eV off on average (16% of their size). That missed our marks, but beat predicting no change between like cases. The others' mean misses were: HISS 0.36 eV (17%), r²SCAN 0.39 eV (18%). At the Si and Ge of a channel, its barriers counted from H₂ in the gas were on average 0.33 eV too low (21%), and its energies to free an H atom 0.48 eV too high (18%). Some of the measured barriers count from H₂ dissolved in the oxide, which could move that first error by 0.1 eV (6%) either way. Those are all in Si, SiGe, SiC or SiO₂, and no other material's, passivant's or step's energy was checked. In 162 cases drawn at random, a wider search from another seed found a top over 0.1 eV lower in r²SCAN for 11, by up to 1.05 eV (65% of its barrier). In 124 cases, VASP's r²SCAN barrier on the same structures differed by 0.01 eV on average (0.9%).", "notes": ["In r²SCAN another route's end, with the products placed otherwise, lies 0.19 eV under this one's, so the barrier from there is that much higher."], "conventions": "The reaction energy is the end's less the start's. Each is this route's own local minimum, with the reactants or the products side by side, and their lowest form can lie well under it. Atoms keep their numbers in the clean stack, but for added ones and the site's own H, which follow those, and z runs across the layers. Each near atom is given in one periodic image, so a bond may cross the cell's edge. An IAO charge is an atom's charge in our DFT code's intrinsic atomic orbitals. This thin cell's gap is wider than the bulk's, so it can hold a carrier on atoms that it would leave in a thick layer.", "bonds_in_HSE06": {"broken": ["Hf7–H226", "Hf37–H226"], "formed": ["O224–H226"]}, "barrier_eV": {"HSE06": 2.84, "HISS": 3.06, "r²SCAN": 2.85}, "reverse_barrier_eV": {"HSE06": 0.12, "HISS": 0.2, "r²SCAN": 0.05}, "reaction_energy_eV": {"HSE06": 2.73, "HISS": 2.87, "r²SCAN": 2.8}, "agreement_of_the_functionals": {"spread_of_the_barrier": "0.22 eV, or 8% of HSE06's barrier", "all_give_the_reaction_energy_one_sign": true}, "paths": {"HSE06": {"distance_along_it_angstrom": [0.0, 0.4, 0.78, 1.25, 1.69, 2.06, 2.43], "uncorrected_energy_eV": [0.0, 0.11, 0.6, 1.84, 2.84, 2.75, 2.73], "lengths_angstrom": {"Hf7–H226": [2.04, 2.06, 2.02, 2.01, 2.08, 2.29, 2.49], "Hf37–H226": [2.0, 2.13, 2.43, 2.81, 3.11, 3.37, 3.6], "O224–H226": [2.62, 2.46, 2.16, 1.68, 1.16, 1.0, 0.97]}}, "r²SCAN": {"distance_along_it_angstrom": [0.0, 0.4, 0.83, 1.27, 1.74, 2.1, 2.41], "uncorrected_energy_eV": [0.0, 0.11, 0.72, 1.88, 2.85, 2.81, 2.8], "lengths_angstrom": {"Hf7–H226": [2.05, 2.06, 2.02, 2.02, 2.11, 2.32, 2.5], "Hf37–H226": [2.0, 2.13, 2.48, 2.83, 3.15, 3.4, 3.6], "O224–H226": [2.62, 2.45, 2.11, 1.68, 1.13, 1.0, 0.98]}}}, "hydrogen's_vibrations_in_r²SCAN": {"moving_atoms_with_all_others_held": ["H226"], "harmonic_modes_per_cm": {"start": [854, 1136, 1402], "top": ["584i", 931, 1617], "end": [438, 803, 3416]}, "zero_point_energy_to_add_eV": {"barrier": {"H": -0.052, "D": -0.037}, "reverse_barrier": {"H": -0.131, "D": -0.093}, "reaction_energy": {"H": 0.078, "D": 0.056}}}, "rates": {"about": "Estimates as (kT/h) exp(−barrier/kT), with any zero-point term above, and with no entropy or tunnelling. They are for atoms that already lie as at that end, so the supply of a reactant isn't in them. A barrier under 0.15 eV has none, nor has a path with no top between its ends, or an end that is held or that lies over a dip. The isotope ratio is from the harmonic partition functions of the modes above. An error of 0.1 eV is a factor of 18 at 125 °C, and of 6 at 400 °C.", "forward at 125 °C": {"log10_per_second": {"HSE06": -22.4, "HISS": -25.2, "r²SCAN": -22.5}, "spread_in_decades": 2.8, "rate_over_that_with_D_for_every_moving_H": 1.7}, "forward at 400 °C": {"log10_per_second": {"HSE06": -7.7, "HISS": -9.4, "r²SCAN": -7.8}, "spread_in_decades": 1.7, "rate_over_that_with_D_for_every_moving_H": 1.5}}, "electrons_in_HSE06": {"gap of amorphous HfO₂, eV": 5.55, "start": {"iao_charges": {"H226": -0.29, "Hf37": 1.49, "Hf33": 1.54, "Hf7": 1.41, "O224": -0.79}, "localised orbitals over the valence edge of amorphous HfO₂": [{"eV": -0.28, "spin": "both", "filling": 1.0, "largest_shares": {"H226": 0.2, "O107": 0.12, "O184": 0.05, "O224": 0.05}}, {"eV": 5.6, "spin": "both", "filling": 0.0, "largest_shares": {"Hf33": 0.12, "Hf7": 0.08, "H226": 0.03, "Hf38": 0.03}}]}, "top": {"iao_charges": {"H226": 0.18, "Hf37": 1.37, "Hf33": 1.44, "Hf7": 1.21, "O224": -0.8}, "localised orbitals over the valence edge of amorphous HfO₂": [{"eV": 2.82, "spin": "both", "filling": 1.0, "largest_shares": {"H226": 0.28, "Hf37": 0.16, "Hf7": 0.13, "O224": 0.09}}, {"eV": 5.52, "spin": "both", "filling": 0.0, "largest_shares": {"Hf33": 0.1, "Hf6": 0.05, "Hf7": 0.04, "Hf37": 0.04}}]}, "end": {"iao_charges": {"H226": 0.38, "Hf37": 1.27, "Hf33": 1.4, "Hf7": 1.18, "O224": -0.78}, "localised orbitals over the valence edge of amorphous HfO₂": [{"eV": 3.3, "spin": "both", "filling": 1.0, "largest_shares": {"Hf37": 0.26, "Hf7": 0.2, "Hf33": 0.11, "H226": 0.11}}, {"eV": 5.56, "spin": "both", "filling": 0.0, "largest_shares": {"Hf33": 0.15, "Hf6": 0.08, "Hf38": 0.05, "Hf7": 0.04}}]}}, "ends_in_HSE06": {"start": [{"atom": "H226", "bonds_angstrom": {"Hf37": 2.004, "Hf7": 2.044}, "bond_angles_degrees": [99.9]}, {"atom": "Hf37", "bonds_angstrom": {"O218": 1.966, "H226": 2.004, "O73": 2.027, "O181": 2.074, "O202": 2.114, "O63": 2.16, "O184": 2.758}}, {"atom": "Hf33", "bonds_angstrom": {"O107": 2.025, "O219": 2.085, "O195": 2.104, "O106": 2.122, "O77": 2.131, "O215": 2.163}}, {"atom": "Hf7", "bonds_angstrom": {"O202": 2.012, "O224": 2.034, "O219": 2.041, "H226": 2.044, "O108": 2.089, "O211": 2.274, "O184": 2.313}}, {"atom": "O224", "bonds_angstrom": {"Hf7": 2.034, "Hf1": 2.072, "Hf35": 2.142}, "bond_angles_degrees": [95.1, 96.9, 136.8]}], "end": [{"atom": "H226", "bonds_angstrom": {"O224": 0.972}}, {"atom": "Hf37", "bonds_angstrom": {"O218": 2.002, "O73": 2.027, "O181": 2.064, "O202": 2.184, "O63": 2.209}}, {"atom": "Hf33", "bonds_angstrom": {"O107": 2.023, "O219": 2.08, "O106": 2.144, "O77": 2.151, "O215": 2.209, "O195": 2.215}}, {"atom": "Hf7", "bonds_angstrom": {"O202": 1.963, "O219": 2.006, "O108": 2.123, "O224": 2.206, "O211": 2.277, "O184": 2.357}}, {"atom": "O224", "bonds_angstrom": {"H226": 0.972, "Hf7": 2.206, "Hf1": 2.224, "Hf35": 2.297}, "bond_angles_degrees": [90.3, 92.1, 95.1, 117.1, 129.6, 135.4]}]}, "near_atoms_in_HSE06_angstrom": {"start": {"H226": [-1.01, 0.41, -0.88], "O224": [1.3, 0.25, 0.34], "Hf7": [0.81, 1.18, -1.4], "O184": [0.81, -1.01, -2.15], "O219": [-0.2, 2.62, -0.36], "Hf33": [-1.71, 2.08, 0.96], "Hf1": [1.62, 0.81, 2.31], "O215": [0.03, 2.17, 2.23], "Hf37": [-1.72, -0.05, -2.69], "O77": [-2.3, 0.41, 2.15], "Hf35": [3.37, -0.06, -0.1], "O47": [0.65, -0.77, 3.19], "O163": [-0.37, -3.32, -0.38], "Hf9": [1.4, -2.85, -1.25], "O202": [-0.29, 1.46, -3.06], "O108": [2.87, 1.03, -1.69], "O181": [-2.24, -1.92, -1.95], "O119": [-3.34, -1.32, 0.44], "O160": [3.02, -2.08, -0.33], "O107": [-3.4, 1.45, 0.03], "O79": [3.43, 1.4, 1.29], "O43": [3.01, -1.14, 2.06], "O211": [1.55, 3.16, -2.24], "O73": [-3.7, 0.05, -2.27], "Hf17": [0.63, 4.45, -0.84]}, "top, those over 0.1 Å from the start": {"H226": [0.0, 0.0, 0.0], "O224": [1.1, 0.12, 0.34], "Hf7": [0.78, 1.26, -1.46], "Hf33": [-1.7, 2.0, 0.89], "O79": [3.26, 1.42, 1.21]}, "end, those over 0.1 Å from the start": {"H226": [0.33, -0.47, 0.29], "O224": [1.11, 0.1, 0.38], "Hf7": [0.72, 1.24, -1.47], "Hf33": [-1.7, 1.99, 0.86], "Hf1": [1.61, 0.83, 2.42], "O107": [-3.5, 1.46, 0.09], "O79": [3.21, 1.43, 1.21]}}, "other_routes_in_r²SCAN": ["Its top lies 0.05 eV over the given one's."], "run_times": ["r²SCAN relaxation in our DFT code (225 atoms): 109 s on 16 vCPUs (AMD EPYC).", "r²SCAN single point with a search for lower states in our DFT code, 4 runs (225 atoms): 203 to 1,522 s each on 16 vCPUs (AMD EPYC, AMD EPYC 9755, Intel Xeon).", "sketches of the reaction's routes from a model of springs: 2 s on 2 vCPUs (AMD EPYC).", "searches for saddles and their ends with a learned potential, and not DFT (225 atoms): 32 s on one shared H100.", "r²SCAN single point in our DFT code, 4 runs (225 atoms): 46 to 143 s each on 16 vCPUs (AMD EPYC, Intel Xeon, Intel Xeon 6975P-C).", "r²SCAN relaxation of a reaction's end in our DFT code, 6 runs (225 atoms): 135 to 321 s each on 16 vCPUs (AMD EPYC, Intel Xeon 6975P-C).", "r²SCAN elastic band in our DFT code, 2 runs (225 atoms): 1,124 to 1,318 s each on 16 vCPUs (AMD EPYC 9755, Intel Xeon 6975P-C).", "HSE06 relaxation in our DFT code (225 atoms): 633 s on 16 vCPUs (AMD EPYC).", "HSE06 single point with a search for lower states in our DFT code (225 atoms): 48 s on one H200.", "HSE06 relaxation of a reaction's end in our DFT code (225 atoms): 13 s on one H100.", "HSE06 relaxation of a reaction's end in our DFT code (225 atoms): 820 s on 16 vCPUs (AMD EPYC 9755).", "HSE06 elastic band in our DFT code (225 atoms): 9,379 s on 32 vCPUs (Intel Xeon).", "HSE06 single point with a search for lower states in our DFT code, 3 runs (225 atoms): 1,559 to 2,407 s each on 32 vCPUs (Intel Xeon).", "HISS single point with a search for lower states in our DFT code, 3 runs (225 atoms): 1,044 to 4,294 s each on 32 vCPUs (AMD EPYC, Intel Xeon).", "HISS single point with a search for lower states in our DFT code (225 atoms): 75 s on one H200.", "r²SCAN displacements of hydrogen in our DFT code, 3 runs (225 atoms): 342 to 380 s each on 16 vCPUs (Intel Xeon, Intel Xeon 6975P-C)."]}